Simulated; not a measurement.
{"subject": "A step of wet etching: the Ge–Ge bond of GeH₂(GeH₃)–GeH₃, attacked in water by HO₂⁻, as an oxidant, with 2 further water molecules", "context": "The cluster is a free molecule that stands for one site of germanium, with no lattice to hold it. The etchant is met in the SC-1 clean. Clusters and etchants are crossed systematically, so this needn't be a workable etch, and one step's rate isn't a film's etch rate.", "cluster_smiles": "[GeH3][GeH2:1][GeH3:2]", "etchant_smiles": "[O-:3][OH:4]", "numbered_atoms": "1 is the centre, 2 leaves it, and 3 or an atom like it attacks, and parts from 4. Protons on N, O, S and halogens are free to move, so the names are of the starting forms.", "total_charge": -1, "method": {"search": "A learned potential (OrbMol-v2), with a correction for the solvent that we fitted to DFT, searched at random for the complexes, intermediates and saddles, with protons passing directly or by way of the other molecules. It kept only paths on which the named etchant breaks the named bond, though a water may bind the centre too, and which leave the cluster's other bonds whole. So an attack by another of the molecules, on another bond or on a capping group may be faster. Most of that search ran on a quicker network that we taught to copy the potential, which then refined the lowest. All structures are closed shells, so no path by way of radicals, or of the solid's own electrons and holes, was searched.", "structures_and_vibrations": "B3LYP-D4 in PySCF, in a C-PCM continuum of water with SMD's radii (but at least 2 Å for metals), then converged the lowest candidates, followed each saddle downhill to both its ends by relaxations in short steps, and gave the vibrations, by differences of its forces. Its basis is def2-SVP on H to F, and def2-TZVP on heavier atoms without the main groups' f functions, with diffuse functions on N, chalcogens and halogens. Every structure, vibration and energy here is from DFT or beyond. ", "energies": "Final energies are single points by PySCF, in the def2-TZVPD basis with density fitting, in SMD's continuum of water at 25 °C, with SMD18's radii for Br and I and at least 2 Å for each metal. Elements past Kr have def2's scalar-relativistic core potentials, and there is no other relativity, no spin–orbit coupling and no counterpoise correction. The second continuum is C-PCM, with 1.2 times the van der Waals radii (1.32 Å for H, and at least 2.4 Å for metals) and no surface tensions. The values in a vacuum are on the same structures. There most ions with two or more negative charges don't bind their last electrons, which only the basis holds in. CCSD(T) is a composite estimate of its basis limit in a vacuum, with ωB97M-V's solvation energy added: Hartree–Fock in quadruple zeta, MP2's correlation extrapolated from triple and quadruple zeta (both by PySCF), and Psi4's DLPNO-CCSD(T) less its local MP2 in triple zeta, with its normal cut-offs, but for a tight one on pairs and looser ones on triples. The bases are jun-cc-pV(n+d)Z for H, B to F and Al to Cl, cc-pwCVnZ for the d block, and aug-cc-pwCVnZ less its highest diffuse shell for the heavier p block, with core potentials from Cu on. The d block's outer cores and the heavier p block's d shells are correlated, and other cores are frozen. On 14 small reactions of ours, the local approximation was 0.014 eV (0.6% of their mean size) from canonical CCSD(T) on average, and at most 0.04 eV (3%), and bound every complex a little too weakly.", "charges_and_bond_orders": "Charges, Wiberg's bond orders (both in intrinsic atomic orbitals) and frontier levels are ωB97M-V's in SMD. Atoms are numbered by their lines in that point's own structure, and angles are in degrees.", "free_energies": "A free energy adds to each method's energy the zero-point and thermal terms of a rigid rotor and harmonic oscillator, with Grimme's free-rotor entropy for soft modes, at 1 mol/L. Each state is the lowest arrangement that was found for it, with no symmetry number or entropy of conformers, so values are for one bond. Changes of conformer and of hydrogen bonds, the moves of protons away from an intermediate's centre or within the reactants' and products' complexes, and a metal's uptake of water are all taken to be fast.", "barriers_and_rates": "The barrier is the largest rise in free energy along the path, from the separate reactants, their complex, or any intermediate that is reached before that rise's top. B3LYP-D4, with estimated thermal terms, judges which minima off the path are so reached. But where such a minimum seemed deep enough to raise the barrier, and its way in lay within about 30 kJ/mol of that top, ωB97M-V at 25 °C settles it for all methods. Every method's barrier is along the path that is lowest by ωB97M-V, which needn't be its own lowest. Rates are Eyring's, with no tunnelling or recrossing. The continuum is that of pure water at 25 °C at every temperature, which is a rough stand-in for a hot or concentrated bath, and its own entropy is counted in the energy. Bringing molecules together costs a gas's entropy here, so a barrier from the separate reactants probably grows too fast with temperature, by roughly 15 kJ/mol in 100 K, and these rates give no reliable activation energy."}, "known_errors": "These calculations missed their check against measurements, in every method. On 31 measured rates of molecules in water, ωB97M-V's barriers are 13 kJ/mol (17%) off on average, which is over a hundredfold in rate. It orders 49 of 53 clearly different pairs of molecules' rates rightly, but its differences are about as far off as the measured ones are large. Against 19 etch rates of Si, Ge and their compounds, each taken as one site's barrier, it's 27 kJ/mol (30%) off, and orders only 16 of 21 clear pairs rightly, so it doesn't predict selectivities. Its 22 activation energies are 30 kJ/mol (51%) too low on average. No molecule tested an oxidation, fluoride's attack on Si, or any bond of Si or Ge but Si–O, and nothing tested HfO₂, ZrO₂, a low-k film or any III–V compound but AlN. For bonds of Ge, ωB97M-V rightly makes SiGe slower than Si in TMAH, but with a barrier 40 kJ/mol (46%) too high. That of Ge in H₂O₂ is 57 (83%) too high, which wrongly makes it slower than Si there, though it really etches far faster. In our oxidations by peroxides, ωB97M-V is on average 14 kJ/mol (about 12% of the barrier) above CCSD(T) at 100 highest saddles whose O–O is over 1.7 Å, by up to 49, but on average level with it at 292 shorter ones. So a barrier with a long O–O is probably too high, and its choice between two mechanisms with unlike O–O lengths is unreliable. The products' complex is the lowest oxidised form that was found, which may lie further steps beyond the last saddle. In our own tests, three new searches in place of the one, with an earlier and less thorough way of following them up, moved 102 barriers by 4 kJ/mol (6%) on average, 13 of them by over 10, and by at most 26. Converging and vibrating the structures again in a triple-zeta basis on every atom moved 21 smaller cases' barriers by 1.2 kJ/mol (1.4%) on average, and by at most 4. The forces leave out the grid's response. Adding it, on a finer grid, moved 34 structures' free energies by 0.3 kJ/mol on average (0.4% of a typical barrier), and by at most 3.", "separate_reactants": {"about": "The zero of every level is the cluster alone at 1 mol/L, and the etchant together with its waters at 1 mol/L, each in the continuum.", "cluster": {"centre": "Ge2", "centre's_charge": 0.15, "centre's_neighbours": [{"atoms": "Ge2–Ge3", "group": "GeH₃, which leaves", "length_ang": 2.437, "bond_order": 0.99, "charge": 0.28}, {"atoms": "Ge2–Ge1", "group": "GeH₃", "length_ang": 2.437, "bond_order": 0.99, "charge": 0.28, "angle_from_the_leaving_atom": 111}, {"atoms": "Ge2–H7", "group": "H", "length_ang": 1.546, "bond_order": 0.97, "charge": -0.08, "angle_from_the_leaving_atom": 110}, {"atoms": "Ge2–H8", "group": "H", "length_ang": 1.546, "bond_order": 0.97, "charge": -0.08, "angle_from_the_leaving_atom": 110}], "highest_filled_eV": -9.348, "lowest_empty_eV": 1.337}, "etchant_with_its_waters": {"molecules": "HO₂⁻ + 2 H₂O", "highest_filled_eV": -8.698}}, "mechanism": "oxidation in one step", "lowest_path_found": [{"point": "the reactants' complex", "molecules": "Ge₃H₈ + HO₂⁻ + 2 H₂O", "free_energy_at_25_C_kJ_per_mol": {"ωB97M-V": 27.0, "PBE0-D3(BJ)": 27.0, "r²SCAN-D4": 27.2, "LC-ωPBE-D3(BJ)": 27.1, "ωB97M-V in C-PCM": 40.0}, "energy_without_thermal_terms_by_ωB97M-V_kJ_per_mol": -25.7, "centre": "Ge2", "centre's_charge": 0.14, "centre's_neighbours": [{"atoms": "Ge2–Ge3", "group": "GeH₃, which leaves", "length_ang": 2.436, "bond_order": 0.99, "charge": 0.27}, {"atoms": "Ge2–Ge1", "group": "GeH₃", "length_ang": 2.434, "bond_order": 1.0, "charge": 0.27, "angle_from_the_leaving_atom": 110}, {"atoms": "Ge2–H11", "group": "H", "length_ang": 1.546, "bond_order": 0.97, "charge": -0.07, "angle_from_the_leaving_atom": 109}, {"atoms": "Ge2–H12", "group": "H", "length_ang": 1.542, "bond_order": 0.97, "charge": -0.07, "angle_from_the_leaving_atom": 110}]}, {"point": "saddle 1", "what": "Between the two ends of its descents, Ge2–O4 forms, Ge3–O4 forms, Ge2–Ge3 breaks, O4–O5 breaks and H18 moves from O6 to O5.", "unstable_mode_per_cm": "499i", "that_mode_mostly_changes": ["O4–O5", "Ge3–O4", "Ge2–O4"], "free_energy_at_25_C_kJ_per_mol": {"ωB97M-V": 121.8, "PBE0-D3(BJ)": 109.8, "r²SCAN-D4": 78.3, "LC-ωPBE-D3(BJ)": 151.5, "ωB97M-V in C-PCM": 110.7}, "energy_without_thermal_terms_by_ωB97M-V_kJ_per_mol": 67.6, "centre": "Ge2", "centre's_charge": 0.34, "centre's_neighbours": [{"atoms": "Ge2–Ge3", "group": "GeH₃(O), which leaves", "length_ang": 2.578, "bond_order": 0.7, "charge": 0.32}, {"atoms": "Ge2–Ge1", "group": "GeH₃", "length_ang": 2.496, "bond_order": 0.87, "charge": 0.17, "angle_from_the_leaving_atom": 96}, {"atoms": "Ge2–O4", "group": "O(Ge)(O)", "length_ang": 2.122, "bond_order": 0.36, "charge": -0.57, "hydrogen_bonds_accepted": 1, "angle_from_the_leaving_atom": 58}, {"atoms": "Ge2–H11", "group": "H", "length_ang": 1.55, "bond_order": 0.94, "charge": -0.11, "angle_from_the_leaving_atom": 123}, {"atoms": "Ge2–H12", "group": "H", "length_ang": 1.55, "bond_order": 0.94, "charge": -0.11, "angle_from_the_leaving_atom": 119}], "other_changing_bonds": [{"atoms": "Ge3–O4", "length_ang": 2.307, "bond_order": 0.28}, {"atoms": "O4–O5", "length_ang": 1.699, "bond_order": 0.73}], "other_imaginary_modes_counted_as_real_per_cm": ["13i"]}, {"point": "the products' complex", "molecules": "Ge₂H₆O + GeH₃O⁻ + 2 H₂O", "free_energy_at_25_C_kJ_per_mol": {"ωB97M-V": -315.1, "PBE0-D3(BJ)": -305.4, "r²SCAN-D4": -315.9, "LC-ωPBE-D3(BJ)": -315.2, "ωB97M-V in C-PCM": -317.0}, "energy_without_thermal_terms_by_ωB97M-V_kJ_per_mol": -370.7, "centre": "Ge2", "centre's_charge": 0.7, "centre's_neighbours": [{"atoms": "Ge2–Ge3", "group": "GeH₃(O), which leaves", "length_ang": 4.624, "bond_order": 0, "charge": 0.78}, {"atoms": "Ge2–Ge1", "group": "GeH₃", "length_ang": 2.44, "bond_order": 0.96, "charge": 0.23}, {"atoms": "Ge2–O5", "group": "OH", "length_ang": 1.813, "bond_order": 0.78, "charge": -0.94, "hydrogen_bonds_accepted": 0}, {"atoms": "Ge2–H11", "group": "H", "length_ang": 1.548, "bond_order": 0.92, "charge": -0.12}, {"atoms": "Ge2–H12", "group": "H", "length_ang": 1.544, "bond_order": 0.94, "charge": -0.1}], "imaginary_modes_counted_as_real_per_cm": ["39i"]}], "barrier": {"at_25_C_kJ_per_mol": {"ωB97M-V": 121.8, "PBE0-D3(BJ)": 109.8, "r²SCAN-D4": 78.3, "LC-ωPBE-D3(BJ)": 151.5, "ωB97M-V in C-PCM": 110.7}, "range_over_the_methods_kJ_per_mol": 73.2, "that_range_as_percent_of_ωB97M-V's_barrier": 60, "by_ωB97M-V_it_runs": "from the separate reactants to saddle 1", "its_parts_by_ωB97M-V_kJ_per_mol": {"energy_in_a_vacuum": -26.6, "the_continuum": 94.2, "zero_point_energy": 3.2, "thermal_enthalpy": 1.0, "minus_T_times_entropy": 50.1}, "the_same_rise_by_the_structures'_B3LYP-D4_kJ_per_mol": 113.5}, "rates": [{"celsius": 25, "barrier_by_ωB97M-V_kJ_per_mol": 121.8, "log10_of_the_rate_per_second_with_1_mol_per_L_of_etchant": {"ωB97M-V": -8.6, "PBE0-D3(BJ)": -6.4, "r²SCAN-D4": -0.9, "LC-ωPBE-D3(BJ)": -13.8, "ωB97M-V in C-PCM": -6.6}, "log10_of_the_dilute_rate_constant_from_the_separate_reactants_by_ωB97M-V_L_per_mol_s": -8.6}, {"celsius": 80, "barrier_by_ωB97M-V_kJ_per_mol": 131.0, "log10_of_the_rate_per_second_with_1_mol_per_L_of_etchant": {"ωB97M-V": -6.5, "PBE0-D3(BJ)": -4.7, "r²SCAN-D4": -0.1, "LC-ωPBE-D3(BJ)": -10.9, "ωB97M-V in C-PCM": -4.9}}], "net_reaction": {"about": "That bond's reaction with the neutral reagent, between separate molecules in the continuum with no explicit water, each at 1 mol/L but for water, which is pure. The path's own products may differ from these, as by taking up water. Against eight measured equilibria, ωB97M-V's net reactions are 28 kJ/mol (109%) too favourable for the four in which HF replaces a borate's OH, and 6 (47%) off on average for the rest.", "smiles": "OO + [GeH3][GeH2][GeH3] >> O + [GeH3][O][GeH2][GeH3]", "free_energy_at_25_C_kJ_per_mol": {"ωB97M-V": -341.5, "PBE0-D3(BJ)": -325.2, "r²SCAN-D4": -334.5, "LC-ωPBE-D3(BJ)": -339.6, "CCSD(T)": -347.4, "ωB97M-V in C-PCM": -335.0}, "energy_without_thermal_terms_by_ωB97M-V_kJ_per_mol": -354.6}, "starts_in_the_search": 8428, "series": ["Ge–GeH₃, with H or GeH₃ on the centre, in which what changes is the number of GeH₃ groups on the centre", "Ge(GeH₃)–GeH₃, with H or OH on the centre, in which what changes is the number of OH groups on the centre", "Ge(GeH₃)–GeH₃, with H or F on the centre, in which what changes is the number of F groups on the centre", "MH₂ with two M′H₃ groups, one of which leaves, in which what changes is the elements M and M′", "GeH₂(GeH₃)–GeH₃ with each etchant"], "structures_ang": {"the separate cluster": ["Ge 0.078 -1.775 1.013", "Ge -0.942 0.286 0.205", "Ge 0.616 1.564 -1.163", "H 1.325 -1.458 1.865", "H -0.905 -2.591 1.881", "H 0.518 -2.656 -0.175", "H -2.202 -0.053 -0.624", "H -1.400 1.145 1.406", "H -0.028 2.865 -1.689", "H 1.074 0.728 -2.376", "H 1.867 1.945 -0.344"], "the reactants' complex": ["Ge -0.292 -0.992 1.563", "Ge -0.397 -1.452 -0.825", "Ge 1.800 -2.079 -1.668", "O -0.354 2.936 1.557", "O -0.655 2.549 0.175", "O -3.033 1.506 0.268", "O 1.647 1.940 -0.876", "H -1.671 -0.605 2.137", "H 0.693 0.158 1.864", "H 0.205 -2.243 2.320", "H -1.387 -2.614 -1.072", "H -0.926 -0.223 -1.591", "H 2.837 -0.980 -1.350", "H 1.785 -2.296 -3.197", "H 2.276 -3.387 -1.002", "H -0.043 2.104 1.955", "H -2.923 0.638 0.682", "H -2.093 1.895 0.237", "H 1.787 0.995 -0.718", "H 0.744 2.149 -0.460"], "saddle 1": ["Ge 1.903 -0.128 2.690", "Ge 0.697 -0.476 0.533", "Ge 1.006 1.923 -0.357", "O -0.103 0.149 -1.330", "O -0.872 -0.611 -2.640", "O -2.351 -2.302 -1.128", "O -2.632 0.927 -0.605", "H 1.998 -1.415 3.558", "H 1.220 0.941 3.584", "H 3.362 0.361 2.491", "H -0.664 -1.027 1.030", "H 1.513 -1.621 -0.119", "H 1.718 2.566 0.882", "H 2.029 2.048 -1.509", "H -0.193 2.859 -0.634", "H -0.086 -1.040 -3.016", "H -1.958 -2.208 -0.247", "H -1.795 -1.710 -1.702", "H -1.699 0.688 -0.846", "H -3.095 0.076 -0.636"], "the products' complex": ["Ge 2.027 -1.818 -0.417", "Ge 0.886 -0.641 -2.224", "Ge -1.156 -0.399 1.918", "O -0.963 0.756 0.587", "O -0.839 -0.299 -1.784", "O -2.786 2.601 0.318", "O 1.312 2.037 0.503", "H 1.242 -3.083 -0.015", "H 2.179 -0.923 0.828", "H 3.436 -2.246 -0.880", "H 1.581 0.699 -2.568", "H 0.782 -1.501 -3.502", "H 0.010 -0.249 2.929", "H -2.494 -0.137 2.656", "H -1.159 -1.848 1.372", "H -0.899 0.104 -0.851", "H -3.484 2.205 -0.223", "H -2.095 1.866 0.428", "H 1.981 1.349 0.378", "H 0.438 1.527 0.550"]}, "run_times": ["search by a learned potential (OrbMol-v2) plus a model of solvation, 4 runs (9 to 20 atoms): 83 to 941 s each on 16 vCPUs (AMD EPYC).", "convergence of saddles, with the descents to their ends, by B3LYP-D4 in C-PCM water, in PySCF, 3 runs (20 atoms): 729 to 1,188 s each on 8 vCPUs (Intel Xeon).", "relaxation of the lowest candidates by B3LYP-D4 in C-PCM water, in PySCF, 2 runs (20 atoms): 260 to 370 s each on 8 vCPUs (Intel Xeon).", "vibrations by B3LYP-D4 in C-PCM water, in PySCF, 4 runs (12 to 20 atoms): 108 to 650 s each on 16 vCPUs (AMD EPYC, Intel Xeon).", "def2-TZVPD single points in PySCF, in four functionals in SMD water, and in ωB97M-V also in C-PCM and a vacuum, 10 runs (3 to 20 atoms): 18 to 751 s each on 4 vCPUs (AMD EPYC, Intel Xeon).", "relaxation of the lowest candidates by B3LYP-D4 in C-PCM water, in PySCF, 5 runs (3 to 12 atoms): 17 to 158 s each on 4 vCPUs (AMD EPYC, Intel Xeon).", "vibrations by B3LYP-D4 in C-PCM water, in PySCF, 4 runs (3 to 11 atoms): 7 to 227 s each on 4 vCPUs (AMD EPYC).", "search by a learned potential (OrbMol-v2) plus a model of solvation, 2 runs (3 to 4 atoms): 10 to 60 s each on 4 vCPUs (AMD EPYC)."]}